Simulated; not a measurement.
{"defect": "a vacancy of Si", "place": "4.9 Å into the Si from interface 1, Si(001) under SiO₂", "stack": "SiO₂ on Si(001) (model 3)", "series": ["the Si vacancy in a stack of SiO₂ on Si(001) (model 3), by its depth at interface 1, Si(001) under SiO₂"], "model": "The clean cell has 208 atoms and is 10.9 × 10.9 Å in the plane. It repeats 18 Å of Si and 12 Å of amorphous SiO₂, with no vacuum. In the plane the Si has r²SCAN's lattice constant (a = 5.444 Å). The film is one small, fully bonded network of about 2.2 g/cm³, which stands in for the glass. The channel's atoms with one, two and three bonds to O number 2, 5 and 2 at interface 1, and 2, 5 and 0 at interface 2. The cell is one of 48 networks that were annealed by switching bonds under a model of springs, with six H atoms on chosen sorts of site. The learned potential PET-MAD relaxed the lowest, and r²SCAN chose among eight for a low energy, a clean gap, a small field in the channel and a usual density. The cell was aged until 47 anneals and pushes with PET-MAD proposed nothing that r²SCAN put 0.01 eV lower. r²SCAN then relaxed its atoms and its period. A real interface has many local structures, and this is only one. The disorder of so small a cell leaves a built-in field of about 0.5 V/nm in the film, in HSE06, which shifts its levels with depth.", "method": "Plane-wave PAW DFT in our DFT code, with waves that fade out about a cutoff of 510 eV and end at 561, the one k-point (¼, ¼, ¼) and 0.01 eV of Gaussian smearing. The meta-GGA r²SCAN and the screened hybrid HSE06 each relaxed all the atoms, at a fixed lattice. The learned potential PET-MAD, which knows no charge, relaxed 64 starts near this site and proposed 30 forms. Rough neutral single points, and then the relaxed states' orbitals, suggested which charges could be stable with the Fermi level between about -0.2 and 1.4 eV on HSE06's scale below. No charge past ±4 was tried, nor past ±2 in a cell that differs from the clean one only by an O atom or an added H. r²SCAN relaxed the likeliest forms, and some that were built by rule, with the charge +2, +1, 0, −1, −2, −3 or −4. In each charge that it held, it also relaxed any new form among the lowest two that another learned potential found from those forms and 32 or more distortions. That search had two rounds, whose starts and forms are counted together, repeats included. The second had more and other distortions, and handed up to twice as many forms to r²SCAN. HSE06 relaxed the lowest of them and further starts, with the charge +2, +1, 0, −1 or −2. Each charge's lowest state was then solved again, in every functional, with a free spin and a search for lower electronic states. A charge counts only if it stays at the defect. Its periodic images are removed by this study's own solution of Komsa and Pasquarello's model, with a Gaussian charge and a fitted dipole between layers of calculated permittivity, lined up at the far atoms. As a check, HSE06 relaxed each state again in a cell of twice the area, without that search. A layer's band edges are calculated apart, in the same functional on a k-mesh, and lined up by the potential at its inner atoms. They are the bulk material's, and lack a thin layer's confinement, though a monolayer's are those of the lone sheet. A crystal's have r²SCAN's shift from spin–orbit coupling, which nothing else has, and a glass's lie in the tails of its bands. No energy has vibrations or temperature.", "known_errors": "Against 10 measured levels of dangling bonds at Si and SiC under SiO₂, HSE06 was 0.58 eV off on average (28% of the gap). That failed our check, as it did no better between like cases than predicting no change. On Si its +1/0 levels were on average 0.31 eV too low (28%), and its 0/−1 levels 0.13 eV too high (12%). On SiC those of a C adatom over a second-layer C, which may not be the measured centre, were 2.01 eV too high (62%). Against 46 measured levels of main-group defects in bulk crystals, placed in the middle of such stacks' channels, HSE06 gave a value for 43, and was 0.13 eV off on average (7% of the gap). That missed our marks, but beat predicting no change between like cases. Against 24 measured levels of transition metals placed likewise, HSE06 was 0.18 eV off on average (13% of the gap). That passed our check. Against 9 measured levels in insulators, which are less surely assigned, HSE06 gave a value for 7, and was 0.54 eV off on average (8% of the insulator's calculated gap), mostly too low. That missed our marks, but beat predicting no change between like cases. Against 36 measured valence offsets at insulators, HSE06 was 0.73 eV off on average (36% of their size), mostly too low. That missed our marks, but beat predicting no change between like cases. HSE06's isotropic hyperfine couplings were a median of 22% from 9 measured ones. That missed our marks, but beat predicting no change between like cases. This stack's HSE06 barrier for holes from Si into amorphous SiO₂, as a mean over its interfaces, is 0.69 eV (15%) under the median of 4 laboratories' measurements. This stack's HSE06 barrier for electrons from the valence edge of Si into amorphous SiO₂, as a mean over its interfaces, is 0.55 eV (13%) under the median of 2 laboratories' measurements. A 4×4 k-mesh moved r²SCAN's formation energies of seven defects by up to 0.03 eV (about 1%) in a stack on Si that is 12 Å wide, and a Si vacancy's by 0.18 eV (about 5%) in one of 11 Å. The search for forms had one round unless the method says two, and it can miss a lower one, above all in a glass. After one round, a harder search put some charge over 0.1 eV lower in r²SCAN in 18 of 70 random defects, by 0.55 eV on average (19% of those formation energies) and up to 1.3. After two, a third round did so in 8 of 50 others, by 0.47 eV on average (23% of those formation energies) and up to 1.0. A state with fewer than two unpaired electrons had our DFT code's light search for lower electronic states, and its standard one lowered none of 180 such states. In 139 defects, VASP's r²SCAN levels on the same structures differed by 0.02 eV on average (0.8% of the first layer's HSE06 gap).", "notes": ["In r²SCAN charge 0 lies 0.53 eV lower, by its relaxation alone, once the defect has moved to a site nearby, which isn't counted here.", "In r²SCAN charge −1 lies 0.50 eV lower, by its relaxation alone, once the defect has moved to a site nearby, which isn't counted here.", "In charge −1 the atoms ended in different forms in HSE06 and r²SCAN, so part of their difference is one of structure.", "HSE06's charge 0 has opposed spins, and is a broken-symmetry state.", "At a level outside the gap of Si, one of the two charges would in time give its carrier to those bands. It stays at the defect here, since this thin cell's gap is wider or its own atoms hold it."], "conventions": "Edges, levels and orbitals count from each functional's own valence edge of Si, where that layer comes nearest to the defect. A formation energy has the Fermi level there, and exchanges atoms with Si. A solid element has its r²SCAN structure, a dense k-mesh, and no spin unless it's Cr, Mn, Fe, Co or Ni. Atoms keep their numbers in the clean stack. The near atoms' places count from the defect's centre, with z across the layers. Each is at its periodic image nearest that, so a bond may cross the cell's edge. An IAO charge is an atom's charge in our DFT code's intrinsic atomic orbitals. A distortion includes any shift of whole layers against each other, which so small a cell can exaggerate.", "the_site_in_the_clean_stack_in_HSE06": {"atoms": [{"atom": "Si79", "bonds_angstrom": ["Si 2.320", "Si 2.335", "Si 2.338", "Si 2.352"], "bond_angles_degrees": [105.2, 108.2, 109.5, 109.8, 110.2, 113.6], "iao_charge": 0.0}], "distances_between_its_neighbours_angstrom": [3.7, 3.78, 3.8, 3.83, 3.84, 3.92]}, "band_edges_eV": {"HSE06": {"Si": {"valence": 0.0, "conduction": 1.13}, "amorphous SiO₂": {"valence": -3.42, "conduction": 4.06}}, "HISS": {"Si": {"valence": 0.0, "conduction": 1.41}, "amorphous SiO₂": {"valence": -3.91, "conduction": 4.63}}, "TASK": {"Si": {"valence": 0.0, "conduction": 1.0}, "amorphous SiO₂": {"valence": -3.23, "conduction": 5.27}}, "r²SCAN": {"Si": {"valence": 0.0, "conduction": 0.76}, "amorphous SiO₂": {"valence": -2.84, "conduction": 3.53}}, "G₀W₀ from HSE06, in the bulk crystal, on HSE06's scale, with no like correction to the defect's levels": {"known_error": "G₀W₀'s edges aren't shown to be better than the hybrids'. It has no vertex terms or vibrations, its gap of Si is 1.41 eV, or 26% over the 1.12 measured at room temperature, and a start from r²SCAN made seven crystals' gaps 6 to 15% narrower.", "Si": {"valence": -0.55, "conduction": 0.86}}}, "lowest held charges as the Fermi level rises through the gap of Si": {"HSE06": ["+1", "0", "−1", "−2"], "HISS": ["+1", "0", "−1", "−2"], "TASK": ["0", "−1", "−2"], "r²SCAN": ["0", "−2"]}, "charge_transition_levels": [{"charges": "+2/+1", "eV": {"HSE06": -0.24, "HISS": -0.19, "TASK": -0.42}, "against Si": {"under the valence edge": ["HSE06", "HISS", "TASK", "r²SCAN"]}, "in_HSE06": {"both_charges_can_be_the_lowest": true, "from the edges of Si, eV": {"over_valence": -0.24, "under_conduction": 1.37}, "from the edges of amorphous SiO₂, eV": {"over_valence": 3.17, "under_conduction": 4.3}, "at the fixed atoms of charge +2": {"vertical_level_eV": -0.08, "relaxation_energy_eV": 0.16}, "eV in a cell of twice the area": -0.22}}, {"charges": "+1/0", "eV": {"HSE06": 0.12, "HISS": 0.23, "TASK": -0.07, "r²SCAN": -0.01}, "against Si": {"in the gap": ["HSE06", "HISS"], "under the valence edge": ["TASK", "r²SCAN"]}, "in_HSE06": {"both_charges_can_be_the_lowest": true, "mass_weighted_distortion_angstrom_root_u": 2.0, "from the edges of Si, eV": {"over_valence": 0.12, "under_conduction": 1.0}, "from the edges of amorphous SiO₂, eV": {"over_valence": 3.54, "under_conduction": 3.93}, "at the fixed atoms of charge +1": {"relaxation_energy_eV": 0.17}, "at the fixed atoms of charge 0": {"vertical_level_eV": -0.02, "relaxation_energy_eV": 0.14}, "eV in a cell of twice the area": 0.02}}, {"charges": "0/−1", "eV": {"HSE06": 0.66, "HISS": 1.0, "TASK": 0.5, "r²SCAN": 0.68}, "against Si": {"in the gap": ["HSE06", "HISS", "TASK", "r²SCAN"]}, "in_HSE06": {"both_charges_can_be_the_lowest": true, "mass_weighted_distortion_angstrom_root_u": 1.9, "from the edges of Si, eV": {"over_valence": 0.66, "under_conduction": 0.47}, "from the edges of amorphous SiO₂, eV": {"over_valence": 4.08, "under_conduction": 3.4}, "at the fixed atoms of charge 0": {"vertical_level_eV": 0.86, "relaxation_energy_eV": 0.2}, "at the fixed atoms of charge −1": {"vertical_level_eV": 0.48, "relaxation_energy_eV": 0.18}, "eV in a cell of twice the area": 0.68}}, {"charges": "0/−2", "eV": {"HSE06": 0.74, "HISS": 1.08, "TASK": 0.51, "r²SCAN": 0.52}, "against Si": {"in the gap": ["HSE06", "HISS", "TASK", "r²SCAN"]}}, {"charges": "−1/−2", "eV": {"HSE06": 0.82, "HISS": 1.16, "TASK": 0.52, "r²SCAN": 0.35}, "against Si": {"in the gap": ["HSE06", "HISS", "TASK", "r²SCAN"]}, "in_HSE06": {"both_charges_can_be_the_lowest": true, "note": "The two charges differ in their bonds, so the distortion and any relaxation energy include that rebonding, which may have a barrier.", "from the edges of Si, eV": {"over_valence": 0.82, "under_conduction": 0.31}, "from the edges of amorphous SiO₂, eV": {"over_valence": 4.23, "under_conduction": 3.24}, "at the fixed atoms of charge −1": {"vertical_level_eV": 1.33, "relaxation_energy_eV": 0.51}, "at the fixed atoms of charge −2": {"vertical_level_eV": 0.82, "relaxation_energy_eV": -0.01}, "eV in a cell of twice the area": 0.77}}], "U = E(q+1) + E(q−1) − 2E(q), in eV, by q": {"+1": {"HSE06": 0.36, "HISS": 0.41, "TASK": 0.35, "r²SCAN": 0.28}, "0": {"HSE06": 0.54, "HISS": 0.77, "TASK": 0.58, "r²SCAN": 0.69}, "−1": {"HSE06": 0.16, "HISS": 0.17, "TASK": 0.02, "r²SCAN": -0.33}}, "charge_states": [{"charge": "+2", "formation_energy_eV": {"HSE06": 3.83, "HISS": 4.03, "r²SCAN": 3.86}, "in_HSE06": {"net_spin_moment_mu_B": 0, "atoms": [{"atom": "Si84", "bonds_angstrom": {"Si92": 2.374, "Si95": 2.427, "Si76": 2.431}, "bond_angles_degrees": [98.7, 101.9, 103.7], "iao_charge": -0.04, "iao_charge_in_the_clean_stack": 0.0}, {"atom": "Si68", "bonds_angstrom": {"Si74": 2.389, "Si60": 2.392, "Si61": 2.44}, "bond_angles_degrees": [101.2, 103.3, 109.4], "iao_charge": -0.02, "iao_charge_in_the_clean_stack": 0.0}, {"atom": "Si87", "bonds_angstrom": {"Si96": 2.302, "Si93": 2.337, "Si78": 2.355}, "bond_angles_degrees": [111.7, 114.2, 115.2], "iao_charge": 0.12, "iao_charge_in_the_clean_stack": 0.0}, {"atom": "Si71", "bonds_angstrom": {"Si64": 2.316, "Si63": 2.316, "Si80": 2.329}, "bond_angles_degrees": [114.3, 116.2, 116.2], "iao_charge": 0.13, "iao_charge_in_the_clean_stack": 0.0}], "distances_across_the_defect_angstrom": {"Si84–Si68": 2.95, "Si84–Si87": 3.59, "Si68–Si87": 3.76, "Si84–Si71": 3.78, "Si68–Si71": 4.0, "Si87–Si71": 4.25}, "largest_move_of_a_host_atom_angstrom": {"within 5 Å": 0.49, "beyond": 0.39}, "localised_orbitals": [{"eV": -0.08, "spin": "both", "filling": 0.0, "share_on_the_near_atoms": 0.61, "largest_shares": {"Si87": 0.27, "Si84": 0.06, "Si96": 0.05, "Si104": 0.04}}, {"eV": 0.17, "spin": "both", "filling": 0.0, "share_on_the_near_atoms": 0.62, "largest_shares": {"Si71": 0.33, "Si87": 0.06}}, {"eV": 0.61, "spin": "both", "filling": 0.0, "share_on_the_near_atoms": 0.65, "largest_shares": {"Si68": 0.21, "Si84": 0.16, "Si95": 0.07, "Si61": 0.06}}], "included_correction_for_periodic_images_eV": 0.1, "near_atoms_angstrom": {"Si84": [-1.23, -1.0, 1.05], "Si68": [-1.36, 1.11, -1.01], "Si87": [1.39, 1.42, 1.52], "Si71": [1.54, -1.61, -1.46], "Si95": [0.14, -2.25, 2.62], "Si61": [-0.05, 2.53, -2.5], "Si78": [2.65, 2.64, -0.05], "Si60": [-2.71, -0.09, -2.58], "Si76": [-2.63, -2.69, 0.02], "Si92": [-2.72, 0.0, 2.6], "Si74": [-2.73, 2.67, 0.17], "Si96": [2.62, -0.06, 2.78], "Si64": [2.72, -0.06, -2.71], "Si63": [-0.02, -2.82, -2.67], "Si93": [-0.04, 2.7, 2.86], "Si80": [2.77, -2.8, 0.12], "Si55": [1.31, 1.29, -3.99]}}, "change of HSE06's formation energy in a cell of twice the area, eV": 0.05}, {"charge": "+1", "formation_energy_eV": {"HSE06": 3.59, "HISS": 3.85, "r²SCAN": 3.57}, "in_HSE06": {"net_spin_moment_mu_B": 1, "atoms": [{"atom": "Si84", "bonds_angstrom": {"Si92": 2.384, "Si76": 2.425, "Si95": 2.455}, "bond_angles_degrees": [96.8, 101.2, 102.1], "iao_charge": -0.03, "iao_charge_in_the_clean_stack": 0.0}, {"atom": "Si68", "bonds_angstrom": {"Si60": 2.386, "Si74": 2.402, "Si61": 2.467}, "bond_angles_degrees": [100.0, 100.7, 108.8], "iao_charge": 0.0, "iao_charge_in_the_clean_stack": 0.0}, {"atom": "Si87", "bonds_angstrom": {"Si96": 2.337, "Si78": 2.347, "Si93": 2.357}, "bond_angles_degrees": [107.7, 109.8, 111.1], "iao_charge": -0.06, "iao_charge_in_the_clean_stack": 0.0}, {"atom": "Si71", "bonds_angstrom": {"Si64": 2.317, "Si63": 2.319, "Si80": 2.328}, "bond_angles_degrees": [114.8, 116.3, 116.8], "iao_charge": 0.16, "iao_charge_in_the_clean_stack": 0.0}], "distances_across_the_defect_angstrom": {"Si84–Si68": 2.78, "Si84–Si87": 3.45, "Si68–Si87": 3.62, "Si84–Si71": 3.77, "Si68–Si71": 3.99, "Si87–Si71": 4.15}, "largest_move_of_a_host_atom_angstrom": {"within 5 Å": 0.57, "beyond": 0.45}, "hirshfeld_spins": {"Si87": 0.42}, "hyperfine_couplings_MHz": [{"atom": "Si87", "isotope": "Si-29", "isotropic": -264.9, "principal_values": [-372.5, -211.3, -211.0]}, {"atom": "Si84", "isotope": "Si-29", "isotropic": -78.8, "principal_values": [-86.0, -77.5, -73.0]}, {"atom": "Si76", "isotope": "Si-29", "isotropic": -65.2, "principal_values": [-74.0, -61.3, -60.4]}, {"atom": "Si68", "isotope": "Si-29", "isotropic": -14.4, "principal_values": [-17.3, -13.7, -12.0]}], "localised_orbitals": [{"eV": -0.38, "spin": "up", "filling": 1.0, "share_on_the_near_atoms": 0.39, "largest_shares": {"Si87": 0.15, "Si96": 0.04, "Si104": 0.03, "Si84": 0.03}}, {"eV": 0.32, "spin": "down", "filling": 0.0, "share_on_the_near_atoms": 0.63, "largest_shares": {"Si71": 0.32}}, {"eV": 0.36, "spin": "up", "filling": 0.0, "share_on_the_near_atoms": 0.62, "largest_shares": {"Si71": 0.37}}, {"eV": 0.67, "spin": "down", "filling": 0.0, "share_on_the_near_atoms": 0.65, "largest_shares": {"Si87": 0.3, "Si71": 0.06, "Si93": 0.05, "Si84": 0.04}}], "included_correction_for_periodic_images_eV": 0.02, "near_atoms_angstrom": {"Si84": [-1.24, -0.95, 0.98], "Si68": [-1.38, 1.03, -0.96], "Si87": [1.3, 1.33, 1.45], "Si71": [1.56, -1.62, -1.45], "Si95": [0.13, -2.22, 2.57], "Si61": [-0.06, 2.49, -2.45], "Si78": [2.64, 2.63, 0.02], "Si92": [-2.72, 0.0, 2.59], "Si60": [-2.73, -0.09, -2.58], "Si76": [-2.64, -2.69, 0.03], "Si74": [-2.72, 2.66, 0.18], "Si64": [2.73, -0.05, -2.69], "Si63": [-0.03, -2.82, -2.65], "Si96": [2.66, 0.01, 2.81], "Si93": [0.0, 2.7, 2.86], "Si80": [2.78, -2.8, 0.14], "Si55": [1.3, 1.29, -3.97]}}, "change of HSE06's formation energy in a cell of twice the area, eV": 0.08}, {"charge": "0", "formation_energy_eV": {"HSE06": 3.72, "HISS": 4.07, "r²SCAN": 3.56}, "in_HSE06": {"net_spin_moment_mu_B": 0, "atoms": [{"atom": "Si84", "bonds_angstrom": {"Si92": 2.382, "Si76": 2.428, "Si95": 2.464}, "bond_angles_degrees": [96.6, 100.3, 101.5], "iao_charge": -0.01, "iao_charge_in_the_clean_stack": 0.0}, {"atom": "Si68", "bonds_angstrom": {"Si74": 2.391, "Si60": 2.391, "Si61": 2.489}, "bond_angles_degrees": [98.6, 99.8, 108.6], "iao_charge": 0.02, "iao_charge_in_the_clean_stack": 0.0}, {"atom": "Si87", "bonds_angstrom": {"Si96": 2.338, "Si78": 2.347, "Si93": 2.368}, "bond_angles_degrees": [107.1, 109.8, 110.3], "iao_charge": -0.05, "iao_charge_in_the_clean_stack": 0.0}, {"atom": "Si71", "bonds_angstrom": {"Si64": 2.33, "Si80": 2.338, "Si63": 2.352}, "bond_angles_degrees": [108.6, 110.3, 111.5], "iao_charge": -0.05, "iao_charge_in_the_clean_stack": 0.0}], "distances_across_the_defect_angstrom": {"Si84–Si68": 2.69, "Si84–Si87": 3.43, "Si84–Si71": 3.56, "Si68–Si87": 3.58, "Si68–Si71": 3.75, "Si87–Si71": 3.85}, "largest_move_of_a_host_atom_angstrom": {"within 5 Å": 0.61, "beyond": 0.46}, "hirshfeld_spins": {"Si71": 0.43, "Si87": -0.39}, "localised_orbitals": [{"eV": -0.12, "spin": "down", "filling": 1.0, "share_on_the_near_atoms": 0.51, "largest_shares": {"Si87": 0.2, "Si96": 0.05, "Si104": 0.04, "Si84": 0.04}}, {"eV": -0.02, "spin": "up", "filling": 1.0, "share_on_the_near_atoms": 0.51, "largest_shares": {"Si71": 0.21, "Si84": 0.04, "Si80": 0.04, "Si68": 0.03}}, {"eV": 0.9, "spin": "up", "filling": 0.0, "share_on_the_near_atoms": 0.66, "largest_shares": {"Si87": 0.32, "Si93": 0.05}}, {"eV": 1.06, "spin": "down", "filling": 0.0, "share_on_the_near_atoms": 0.66, "largest_shares": {"Si71": 0.35}}, {"eV": 1.36, "spin": "down", "filling": 0.0, "share_on_the_near_atoms": 0.56, "largest_shares": {"Si68": 0.15, "Si84": 0.12, "Si95": 0.07, "Si61": 0.06}}], "included_correction_for_periodic_images_eV": 0.0, "near_atoms_angstrom": {"Si84": [-1.28, -0.92, 0.96], "Si68": [-1.4, 1.0, -0.93], "Si87": [1.3, 1.3, 1.41], "Si71": [1.43, -1.45, -1.29], "Si95": [0.11, -2.21, 2.53], "Si61": [-0.07, 2.46, -2.43], "Si78": [2.64, 2.62, 0.0], "Si60": [-2.73, -0.1, -2.58], "Si76": [-2.65, -2.69, 0.02], "Si92": [-2.76, 0.0, 2.59], "Si74": [-2.73, 2.65, 0.17], "Si63": [0.03, -2.78, -2.62], "Si64": [2.72, -0.1, -2.69], "Si96": [2.66, -0.01, 2.79], "Si93": [-0.01, 2.68, 2.82], "Si80": [2.77, -2.79, 0.08], "Si55": [1.31, 1.27, -3.95]}}, "change of HSE06's formation energy in a cell of twice the area, eV": -0.03, "higher_forms_without_the_electronic_search": {"HSE06": [{"eV_higher": 0.03, "net_spin_moment_mu_B": 2}], "r²SCAN": [{"eV_higher": 0.01, "net_spin_moment_mu_B": 2}, {"eV_higher": 0.14, "net_spin_moment_mu_B": 0}]}}, {"charge": "−1", "formation_energy_eV": {"HSE06": 4.38, "HISS": 5.07, "r²SCAN": 4.25}, "in_HSE06": {"net_spin_moment_mu_B": 1, "atoms": [{"atom": "Si84", "bonds_angstrom": {"Si92": 2.399, "Si76": 2.46, "Si95": 2.47, "Si68": 2.597}, "bond_angles_degrees": [95.4, 98.1, 98.8, 100.6, 103.2, 150.9], "iao_charge": 0.02, "iao_charge_in_the_clean_stack": 0.0}, {"atom": "Si68", "bonds_angstrom": {"Si60": 2.389, "Si74": 2.396, "Si61": 2.491, "Si84": 2.597}, "bond_angles_degrees": [98.6, 98.9, 102.1, 102.4, 108.4, 143.7], "iao_charge": 0.05, "iao_charge_in_the_clean_stack": 0.0}, {"atom": "Si87", "bonds_angstrom": {"Si78": 2.361, "Si96": 2.37, "Si93": 2.393}, "bond_angles_degrees": [101.2, 102.3, 103.6], "iao_charge": -0.26, "iao_charge_in_the_clean_stack": 0.0}, {"atom": "Si71", "bonds_angstrom": {"Si64": 2.337, "Si80": 2.344, "Si63": 2.353}, "bond_angles_degrees": [107.8, 109.6, 109.6], "iao_charge": -0.06, "iao_charge_in_the_clean_stack": 0.0}], "distances_across_the_defect_angstrom": {"Si84–Si68": 2.6, "Si84–Si87": 3.13, "Si68–Si87": 3.38, "Si84–Si71": 3.43, "Si87–Si71": 3.64, "Si68–Si71": 3.69}, "new_bonds_angstrom": {"Si68–Si84": 2.6}, "largest_move_of_a_host_atom_angstrom": {"within 5 Å": 0.69, "beyond": 0.49}, "hirshfeld_spins": {"Si71": 0.42}, "hyperfine_couplings_MHz": [{"atom": "Si71", "isotope": "Si-29", "isotropic": -314.8, "principal_values": [-424.4, -260.6, -259.5]}, {"atom": "Si87", "isotope": "Si-29", "isotropic": -92.6, "principal_values": [-101.3, -89.6, -86.8]}, {"atom": "Si63", "isotope": "Si-29", "isotropic": -9.8, "principal_values": [-16.1, -7.6, -5.5]}, {"atom": "Si84", "isotope": "Si-29", "isotropic": -9.7, "principal_values": [-12.3, -9.7, -7.1]}], "localised_orbitals": [{"eV": 0.25, "spin": "up", "filling": 1.0, "share_on_the_near_atoms": 0.56, "largest_shares": {"Si71": 0.21, "Si84": 0.05, "Si68": 0.04, "Si92": 0.04}}, {"eV": 0.5, "spin": "down", "filling": 1.0, "share_on_the_near_atoms": 0.63, "largest_shares": {"Si87": 0.24, "Si84": 0.05, "Si76": 0.05, "Si68": 0.05}}, {"eV": 0.51, "spin": "up", "filling": 1.0, "share_on_the_near_atoms": 0.64, "largest_shares": {"Si87": 0.25, "Si71": 0.06, "Si93": 0.06, "Si76": 0.05}}, {"eV": 1.33, "spin": "down", "filling": 0.0, "share_on_the_near_atoms": 0.65, "largest_shares": {"Si71": 0.33}}, {"eV": 1.67, "spin": "up", "filling": 0.0, "share_on_the_near_atoms": 0.49, "largest_shares": {"Si68": 0.12, "Si84": 0.1, "Si95": 0.06, "Si61": 0.06}}, {"eV": 1.69, "spin": "down", "filling": 0.0, "share_on_the_near_atoms": 0.48, "largest_shares": {"Si68": 0.12, "Si84": 0.1, "Si95": 0.06, "Si61": 0.06}}], "included_correction_for_periodic_images_eV": 0.04, "near_atoms_angstrom": {"Si84": [-1.22, -0.86, 0.91], "Si68": [-1.4, 0.97, -0.92], "Si87": [1.14, 1.16, 1.29], "Si71": [1.39, -1.43, -1.25], "Si95": [0.12, -2.2, 2.5], "Si61": [-0.07, 2.45, -2.41], "Si78": [2.59, 2.57, 0.07], "Si92": [-2.72, 0.01, 2.56], "Si76": [-2.63, -2.67, 0.04], "Si60": [-2.75, -0.09, -2.58], "Si64": [2.71, -0.11, -2.66], "Si74": [-2.72, 2.64, 0.18], "Si96": [2.63, 0.05, 2.76], "Si63": [0.03, -2.79, -2.61], "Si93": [0.04, 2.66, 2.8], "Si80": [2.77, -2.78, 0.08], "Si55": [1.31, 1.26, -3.93]}}, "change of HSE06's formation energy in a cell of twice the area, eV": 0.0, "higher_forms_without_the_electronic_search": {"HSE06": [{"eV_higher": 0.23, "net_spin_moment_mu_B": 1, "new_bonds_angstrom": {"Si68–Si87": 2.51, "Si71–Si87": 2.41, "Si84–Si87": 2.46}, "broken_bonds_angstrom": {"Si78–Si87": 2.87, "Si87–Si93": 3.61, "Si87–Si96": 2.68}}, {"eV_higher": 0.32, "net_spin_moment_mu_B": 1}], "r²SCAN": [{"eV_higher": 0.08, "net_spin_moment_mu_B": 1}]}}, {"charge": "−2", "formation_energy_eV": {"HSE06": 5.19, "HISS": 6.23, "r²SCAN": 4.6}, "in_HSE06": {"net_spin_moment_mu_B": 0, "atoms": [{"atom": "Si84", "bonds_angstrom": {"Si87": 2.455, "Si95": 2.531, "Si68": 2.544, "Si71": 2.588}, "bond_angles_degrees": [89.9, 91.4, 91.8, 93.6, 94.3, 173.2], "iao_charge": 0.09, "iao_charge_in_the_clean_stack": 0.0}, {"atom": "Si68", "bonds_angstrom": {"Si74": 2.368, "Si60": 2.375, "Si61": 2.428, "Si84": 2.544}, "bond_angles_degrees": [101.8, 102.2, 107.2, 109.7, 110.2, 125.0], "iao_charge": -0.05, "iao_charge_in_the_clean_stack": 0.0}, {"atom": "Si87", "bonds_angstrom": {"Si96": 2.356, "Si93": 2.377, "Si78": 2.395, "Si84": 2.455}, "bond_angles_degrees": [103.9, 105.0, 106.2, 107.0, 107.4, 126.2], "iao_charge": -0.06, "iao_charge_in_the_clean_stack": 0.0}, {"atom": "Si71", "bonds_angstrom": {"Si80": 2.356, "Si63": 2.368, "Si64": 2.408, "Si84": 2.588}, "bond_angles_degrees": [101.1, 102.4, 107.0, 107.7, 109.5, 127.5], "iao_charge": -0.1, "iao_charge_in_the_clean_stack": 0.0}, {"atom": "Si76", "bonds_angstrom": {"Si66": 2.34, "Si67": 2.362, "Si81": 2.373}, "bond_angles_degrees": [100.2, 100.2, 106.3], "iao_charge": -0.23, "iao_charge_in_the_clean_stack": 0.0}, {"atom": "Si92", "bonds_angstrom": {"Si83": 2.332, "Si100": 2.339, "Si99": 2.409}, "bond_angles_degrees": [99.3, 104.8, 105.5], "iao_charge": -0.21, "iao_charge_in_the_clean_stack": -0.11}], "distances_across_the_defect_angstrom": {"Si84–Si87": 2.46, "Si84–Si68": 2.54, "Si84–Si71": 2.59, "Si68–Si87": 3.58, "Si87–Si71": 3.62, "Si68–Si71": 3.63}, "new_bonds_angstrom": {"Si68–Si84": 2.54, "Si71–Si84": 2.59, "Si84–Si87": 2.46}, "broken_bonds_angstrom": {"Si76–Si84": 3.02, "Si84–Si92": 2.67}, "largest_move_of_a_host_atom_angstrom": {"within 5 Å": 1.37, "beyond": 0.54}, "localised_orbitals": [{"eV": 0.65, "spin": "both", "filling": 1.0, "share_on_the_near_atoms": 0.51, "largest_shares": {"Si76": 0.2, "Si87": 0.07, "Si68": 0.05, "Si95": 0.05}}, {"eV": 0.88, "spin": "both", "filling": 1.0, "share_on_the_near_atoms": 0.61, "largest_shares": {"Si92": 0.15, "Si71": 0.12, "Si68": 0.07, "Si84": 0.06}}], "included_correction_for_periodic_images_eV": 0.15, "near_atoms_angstrom": {"Si84": [-0.48, -0.49, 0.72], "Si68": [-1.44, 1.11, -1.01], "Si71": [1.17, -1.41, -1.04], "Si87": [1.14, 1.2, 1.47], "Si95": [0.19, -2.18, 2.48], "Si92": [-2.49, -0.01, 2.41], "Si61": [-0.12, 2.52, -2.48], "Si78": [2.53, 2.54, 0.05], "Si64": [2.57, -0.16, -2.55], "Si76": [-2.54, -2.62, 0.11], "Si60": [-2.78, -0.08, -2.57], "Si63": [-0.01, -2.8, -2.57], "Si74": [-2.76, 2.69, 0.15], "Si96": [2.67, 0.02, 2.81], "Si80": [2.72, -2.78, 0.08], "Si93": [-0.01, 2.71, 2.89], "Si55": [1.28, 1.26, -3.91], "Si83": [-4.16, 1.22, 1.34], "Si67": [-4.11, -1.52, -1.27], "Si66": [-1.41, -4.15, -1.26], "Si100": [-1.62, 1.42, 4.04], "Si99": [-3.68, -1.55, 3.83], "Si81": [-3.98, -4.09, 1.29]}}, "change of HSE06's formation energy in a cell of twice the area, eV": -0.05, "higher_forms_without_the_electronic_search": {"r²SCAN": [{"eV_higher": 0.32, "net_spin_moment_mu_B": 0, "new_bonds_angstrom": {"Si68–Si84": 2.53}}, {"eV_higher": 0.48, "net_spin_moment_mu_B": 0, "new_bonds_angstrom": {"Si68–Si87": 2.59, "Si84–Si87": 2.55}, "broken_bonds_angstrom": {"Si78–Si87": 2.68, "Si87–Si93": 2.69}}, {"eV_higher": 0.59, "net_spin_moment_mu_B": 0, "new_bonds_angstrom": {"Si68–Si71": 2.6, "Si71–Si84": 2.52, "Si71–Si87": 2.62}, "broken_bonds_angstrom": {"Si64–Si71": 2.66, "Si71–Si80": 2.87}}]}}], "charges_tried_and_not_held": {"r²SCAN": {"−3": "an electron lay in the stack's own empty states, wholly or in part", "−4": "an electron lay in the stack's own empty states, wholly or in part"}}, "agreement_of_the_functionals": {"formation_energies_of_one_sign": "5 of 5"}, "run_times": ["r²SCAN relaxation in our DFT code, 62 runs (207 to 208 atoms): 37 to 1,355 s each on 16 vCPUs (AMD EPYC, AMD EPYC 9755, Intel Xeon, Intel Xeon 6975P-C, Intel Xeon Platinum 8488C).", "search of the defect's forms with the learned potential PET-MAD, 2 runs (207 atoms): 353 to 430 s each on 16 vCPUs (AMD EPYC).", "r²SCAN single point with a search for lower states in our DFT code, 6 runs (207 to 208 atoms): 67 to 767 s each on 16 vCPUs (AMD EPYC, AMD EPYC 9755, Intel Xeon, Intel Xeon 6975P-C).", "r²SCAN rough single points on the proposed forms in our DFT code, 4 runs (207 atoms): 39 to 76 s each on 16 vCPUs (AMD EPYC, Intel Xeon).", "relaxations with a learned potential, and not DFT, 10 runs (207 atoms): 6 to 14 s each on one shared H100.", "r²SCAN single point with a search for lower states in our DFT code, 2 runs (207 atoms): 11 to 16 s each on one H100.", "HSE06 relaxation in our DFT code, 2 runs (208 to 416 atoms): 17 to 32 s each on one H200.", "HSE06 single point with a search for lower states in our DFT code (208 atoms): 27 s on one H200.", "HSE06 relaxation in our DFT code, 14 runs (207 to 415 atoms): 14 to 61 s each on one H100.", "HSE06 single point with a search for lower states in our DFT code, 13 runs (207 atoms): 26 to 56 s each on one H100.", "HISS single point with a search for lower states in our DFT code, 5 runs (207 atoms): 41 to 55 s each on one H100.", "HISS single point with a search for lower states in our DFT code (208 atoms): 50 s on one H200.", "TASK single point with a search for lower states in our DFT code, 5 runs (207 atoms): 10 to 15 s each on one H100.", "TASK single point with a search for lower states in our DFT code (208 atoms): 72 s on 16 vCPUs (AMD EPYC).", "r²SCAN relaxation in our DFT code (208 atoms): 10 s on one H100."]}